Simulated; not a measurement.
{"formula": "MgMnRhCu", "space_group": "I-4m2", "property": "optical response and colour of a metal", "method": {"name": "r²SCAN", "program": "dft", "known_error": "In our tests on 21 metals, its reflectance near 633 nm missed the measured one by 4 percentage points in the median, but by 19 to 28 in copper, TiN and AuAl₂, and in an earlier test by 38 in VN."}, "notes": ["The spectrum is that of independent particles, without local fields or spin–orbit coupling. The free electrons' damping isn't calculated, but taken as 0.1 eV. The transitions between bands are smeared by 0.1 eV, and their lifetimes, which would smooth peaks and dips, are left out.", "A reflectance is a flat surface's at normal incidence, and the colour is that of its mirror reflection in daylight. They and ε are means over polarisations. The film is free-standing and has that mean ε, and the sunlight is AM1.5G. The sphere is far smaller than the wavelength, and a value for a range is a mean over photon energy.", "r²SCAN puts the filled d bands of Cu too high, so any transitions from them begin too low, in a true metal by some tenths of an eV. These are the figures of the magnetic order that is given, and can change much with that order. The plasma energy and colour can be far off if the moments are false.", "The lowest plasmon is taken as the first energy at which ε₁ rises through zero with an ε₂ under 2, or under 5 if that zero is sharp. The strongest peak of energy loss can lie far higher. Over 8 eV ε₁ often grazes zero, so the plasmon can be many eV wide, and another zero could have counted. Its energy hasn't been tested against measurement.", "The remaining notes are on the crystal's structure and ground state.", "r²SCAN can give a metal moments that are too large, or that the real one lacks, and can choose the wrong order."], "caution": "The crystal's structure or ground state is in some doubt; see the notes after the results.", "values": {"unscreened_plasma_energy_of_free_electrons_eV": 3.48, "least_unscreened_plasma_energy_over_polarisations_eV": 3.29, "polarisation_of_plasmon_and_onset": "none, as they are those of the mean ε", "lowest_plasmon_eV": 11.95, "interband_onset_eV": null, "reflectance_percent": {"450 nm": 58, "550 nm": 57, "633 nm": 62, "650 nm": 62}, "permittivity_at_633_nm": {"ε1": -7.0, "ε2": 22}, "interband_ε2": {"0.5 eV": 62, "0.75 eV": 51, "1 eV": 57, "1.25 eV": 41, "1.5 eV": 32, "2 eV": 21, "3 eV": 12, "5 eV": 6.9}, "plasmonic_quality_−ε1/ε2_at_633_nm": 0.31, "colour_CIELAB": {"L*": 81, "a*": 3, "b*": 0, "C*": 3}, "sunlight_absorbed_by_an_opaque_piece_percent": 37, "daylight_through_a_10_nm_film_percent": 22, "width_of_hyperbolic_range_eV": 0.0, "absorption_of_a_small_sphere_in_water_um2_per_um3": {"400 to 700 nm": 16, "700 to 1350 nm": 4.0}, "mean_interband_ε2_from_800_to_2500_nm": 48}, "structure": {"cell": {"a": 4.079, "c": 6.776}, "sites": [["Mg", "2a", 0, 0, 0], ["Mn", "2b", 0, 0, 0.5], ["Rh", "2c", 0, 0.5, 0.25], ["Cu", "2d", 0, 0.5, 0.75]], "relaxed_in": "r²SCAN", "starting_structure": "a calculated one from the Alexandria database"}, "ground_state": {"method": "r²SCAN", "program": "dft", "energy_above_hull_meV_per_atom": 39, "magnetic_order": "antiferromagnetic"}, "notes_on_the_results": {"notes": ["The free electrons' plasma energy is 3.48 eV (3.6 across c and 3.3 along c). The mean ε₁ first rises through zero at 0.58 eV, but with an ε₂ of 62 that is too damped to count as a plasmon. The lowest zero that is sharp, or has little loss, is the plasmon at 11.95 eV.", "The mean ε₂ of the transitions between bands is already over 1 at 0.3 eV, the lowest energy that is looked at, so no onset is given. A clear window, in which it stays under 1 just above the plasmon, is looked for only where the plasmon lies under 5 eV.", "At 633 nm, depending on the polarisation, it reflects 60% across c and 66% along c, a contrast of 6 points.", "The absorption of a small sphere of it in water has no strong, clear peak between 0.5 and 5 eV, but rises to 77 μm² per μm³ by 5 eV. The sphere's plasmon needs ε₁ near −3.5 and a small ε₂.", "From 0.48 eV to 1.08 eV, ε₁ is negative for one polarisation and positive for another. But to count as hyperbolic it has to be larger in size than ε₂ in both, and no such range is 0.05 eV wide. Within that stretch it comes nearest at 0.60 eV, where ε is −10 + 73i across c and 25 + 34i along c.", "The remaining notes are on the crystal's structure and ground state.", "The crystal's relaxation began in space group F-43m with 4 atoms in the primitive cell, and didn't keep that symmetry.", "Against the structure on which the magnetic orders were first compared, the lowest one's relaxation strains the crystal by up to 10.5%."]}, "run_times": {"this_property": ["r²SCAN single point with independent-particle optics (8 atoms, 720 k-points, 180-point k-mesh for the optics, 119 bands, k·p interpolation between the k-points, spin-polarised): 4.2 min on 4 vCPUs (Intel Xeon)."]}}